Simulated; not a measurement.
{"formula": "Tl2AgPu3O12", "space_group": "C2/m", "property": "band gap", "method": {"name": "HSE06, without phonons or spin–orbit coupling", "program": "dft", "known_error": "We have no test on such magnets, and in our tests on four magnetic dioxides of actinides HSE06 missed the measured gap by 0.3 eV on average."}, "notes": ["The least direct gap is taken within one spin.", "Spin–orbit coupling, which is left out, splits a partly filled f shell, and may change this gap markedly.", "Coordinates of k are in the reciprocal axes of the conventional cell.", "The remaining notes are on the crystal's structure and ground state.", "A partly filled 5f shell has several states in r²SCAN, and a calculation can end in one that is up to 0.1 eV per atom above the lowest, with another gap and another ranking of the magnetic orders. An order of the 5f electrons can distort a crystal far more here than it really does: in our tests it strained a cubic one by 3.5%.", "r²SCAN puts the filled 5f levels of plutonium too high and the empty ones too low, so the real gap may be much wider than r²SCAN's, as it was by 1.5 to 2 eV in our tests of three dioxides.", "r²SCAN can choose the wrong magnetic order, or give one to a crystal that really has none."], "caution": "The crystal's structure or ground state is in some doubt; see the notes after the results.", "structure": {"cell": {"a": 12.101, "b": 7.864, "c": 7.055, "beta": 116.33}, "sites": [["Tl", "4i", 0.3607, 0, 0.559], ["Ag", "2a", 0, 0, 0], ["Pu", "2c", 0, 0, 0.5], ["Pu", "4e", 0.25, 0.25, 0], ["O", "4i", 0.0937, 0, 0.3528], ["O", "4i", 0.2503, 0, 0.1092], ["O", "8j", 0.1114, 0.1921, 0.6928], ["O", "8j", 0.1358, 0.3033, 0.0854]], "relaxed_in": "r²SCAN", "starting_structure": "a calculated one from the Alexandria database"}, "values": {"band_gap_eV": 1.8, "gap_type": "between opposite spins", "valence_top_at": "zone-boundary point k = (1, 0, 0)", "conduction_bottom_at": "Γ", "least_direct_gap_eV": 1.94, "least_direct_gap_at": "zone-boundary point k = (1, 0, 0)", "band_gap_with_spin_orbit_eV": null}, "ground_state": {"method": "r²SCAN", "program": "dft", "energy_above_hull_meV_per_atom": 111, "band_gap_eV": 0.71, "band_gap_with_spin_orbit_eV": 0.55, "magnetic_order": "ferrimagnetic", "kind_of_order_is_decided_in_this_method": false}, "notes_on_the_results": {"notes": ["The valence top is in the minority spin, and the conduction bottom in the other.", "HSE06 with spin–orbit coupling isn't set up here for magnets. The change that the coupling makes in r²SCAN would leave a gap of 1.63 eV, but what it does to this partly filled shell there needn't hold in HSE06.", "The remaining notes are on the crystal's structure and ground state.", "The crystal's relaxation began in space group R-3m with 18 atoms in the primitive cell, and didn't keep that symmetry.", "The ground state's moments on plutonium are the spins alone, without the orbital moments that spin–orbit coupling brings. The real moments on plutonium, and their order, may be quite different, or they may vanish.", "The magnetic order is undecided, since the lowest states are too close to rank with confidence."]}, "run_times": {"this_property": ["HSE06 single point with band energies, 2 runs (18 atoms, 3×3×3 k-mesh, bands at 5 k-points, spin-polarised): 5.2 to 6.6 min each on 16 vCPUs (Intel Xeon).", "PBEsol+U single point, 2 runs (18 atoms, 2×2×2 k-mesh, spin-polarised): 30 to 46 s each on 4 vCPUs (Intel Xeon).", "PBEsol+U search for the lowest filling of the orbitals (18 atoms, 2×2×2 k-mesh, spin-polarised, light settings): 59 s on 4 vCPUs (Intel Xeon).", "Together these used 3.3 vCPU-hours."]}}